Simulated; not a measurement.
{"material": "Im-3m Li(110) on Im-3m Fe(110)", "family": "joints between two conductors", "design": {"substrate": "Fe", "film": "Li", "fit": 1}, "method": "One abrupt interface between two stoichiometric slabs in vacuum, at 0 K, with the film strained to the substrate. Indices are on the axes of each space group's standard setting. Each crystal was relaxed beforehand in r²SCAN+rVV10 in VASP. The learned potential PET-MAD ranked its faces and endings, and with D3 chose the arrangement, and but for magnetic metals and some other magnets set the film's thinning and inner displacements and each slab's far face, which DFT holds as they are. r²SCAN+rVV10 in our DFT code (PAW, 480 eV, dipole correction) relaxed up to 6 Å on each side of the interface, and the same atoms of each slab alone, for up to three pairs of endings. The values are those of the pair with the highest work of separation less the cost of its two cuts, which is the potential's less what the bare slabs gain in DFT.", "check_against_measurements": {"summary": "The works were compared with published values for 30 pairs. The 6 pairs of solid elements, whose values rest on estimated surface energies, were 0.27 J/m² off (root mean square), but the 24 of a metal on a carbide, nitride or boride, mostly measured as liquid drops and then raised by 28% (the median by which the solid metals' calculated surface energies exceed their liquids' measured surface tensions), were 1.3 J/m² too high on average, and their differences hardly beat predicting none (1.15 against 1.26 J/m²). The work functions of 41 faces, nearly all of elements, were 0.31 eV off, and 0.11 eV too low on average. Works between other compounds, and the distance, are unchecked. About a fifth of the library was added after this comparison: most of its magnets, ordered alloys and semimetals, every crystal of over 24 atoms, and those with Pr, Nd or a noble gas.", "properties": {"work of separation": {"bar": "missed, with an error in a change of 1.18 J/m², against a bar of 0.45 and 1.44 for predicting no change", "least_change_taken_as_resolved": "1.45 J/m²"}, "contact potential": {"bar": "missed, with an error in a change of 0.41 eV, against a bar of 0.30 and 0.82 for predicting no change", "least_change_taken_as_resolved": "0.45 eV"}}}, "warnings": ["Nothing tests how far the two crystals would react in time, or whether this interface could be grown. Other faces, endings or oxygen contents can give very different values."], "substrate": {"formula": "Fe", "space_group": "Im-3m", "lattice_lengths_A": [2.855, 2.855, 2.855], "face": "(110)", "cells_in_the_ending": 1, "outer_planes_before_relaxing": "Fe, Fe at 2.0 Å", "bare_work_function_eV": 5.02}, "film": {"formula": "Li", "space_group": "Im-3m", "lattice_lengths_A": [3.474, 3.474, 3.474], "face": "(110)", "cells_in_the_ending": 1, "outer_planes_before_relaxing": "Li, Li at 2.5 Å", "note": "The lattice lengths are the unstrained crystal's, and the bare levels the strained film's.", "bare_work_function_eV": 3.25}, "fit": "4 cells of Li(110) on 6 of Fe(110), with [1-10] along [1-1-1], in 34.6 Å² and 56 atoms; the film is strained by +0.7% and +0.7% in the plane and −0.4% along its normal", "values": {"work_of_separation_J_per_m2": 2.21, "shortest_distance_across_A": 2.51, "contact_potential_eV": -1.77}, "standard_errors": {}, "definitions": {"work_of_separation_J_per_m2": "The energy to part the interface into two relaxed slabs, with the film still strained.", "shortest_distance_across_A": "The shortest distance between an atom of the substrate and one of the film.", "contact_potential_eV": "The film's work function less the substrate's, on the bare faces that join."}, "search": ["the learned potential PET-MAD, with D3's dispersion, relaxed 32 placings, and has a work of separation of 2.31 J/m² for this one", "the potential has no spin, and was given Cr in place of Fe", "in the search, ferromagnetic Fe kept its bulk's structure throughout"], "other_endings": [], "bonding": "shortest distance across 2.51 Å (Li–Fe, the film's atom first); contacts within 1.17 times their covalent radii and 0.7 Å of both atoms' shortest: Li–Fe 17.4 per nm² at 2.51–2.65 Å", "structure": {"cell_A": [[-4.945, 0.0, 0.0], [0.0, -6.993, 0.0], [0.0, 0.0, 35.84]], "symbols": "Fe Fe Fe Fe Fe Fe Fe Fe Fe Fe Fe Fe Fe Fe Fe Fe Fe Fe Fe Fe Fe Fe Fe Fe Fe Fe Fe Fe Fe Fe Fe Fe Fe Fe Fe Fe Li Li Li Li Li Li Li Li Li Li Li Li Li Li Li Li Li Li Li Li", "substrate_atoms": 36, "positions_from_the_learned_potential_A": [[-2.47, -3.5, 6.8], [-3.3, -4.66, 8.82], [-2.47, -3.5, 10.84], [-3.3, -4.66, 12.85], [-2.47, -3.5, 14.87], [-3.3, -4.66, 16.89], [-3.3, -1.17, 6.8], [-4.12, -2.33, 8.82], [-3.3, -1.17, 10.84], [-4.12, -2.33, 12.85], [-3.3, -1.17, 14.87], [-4.12, -2.33, 16.89], [-0.0, -3.5, 6.8], [-0.82, -4.66, 8.82], [0.0, -3.5, 10.84], [-0.82, -4.66, 12.85], [0.0, -3.5, 14.87], [-0.82, -4.66, 16.89], [-0.82, -1.17, 6.8], [-1.65, -2.33, 8.82], [-0.82, -1.17, 10.84], [-1.65, -2.33, 12.85], [-0.82, -1.17, 14.87], [-1.65, -2.33, 16.89], [-1.65, -5.83, 6.8], [-2.47, 0.0, 8.82], [-1.65, -5.83, 10.84], [-2.47, 0.0, 12.85], [-1.65, -5.83, 14.87], [-2.47, 0.0, 16.89], [-4.12, -5.83, 6.8], [0.0, 0.0, 8.82], [-4.12, -5.83, 10.84], [0.0, 0.0, 12.85], [-4.12, -5.83, 14.87], [0.0, 0.0, 16.89], [-0.44, -5.83, 29.04], [-0.44, -0.59, 26.69], [-0.43, -5.84, 24.28], [-0.43, -0.62, 21.87], [-0.43, -5.86, 19.34], [-2.92, -0.59, 29.04], [-2.91, -2.34, 26.69], [-2.91, -0.59, 24.28], [-2.9, -2.33, 21.9], [-2.94, -0.74, 19.33], [-0.44, -2.34, 29.04], [-0.44, -4.09, 26.69], [-0.43, -2.34, 24.28], [-0.43, -4.06, 21.87], [-0.41, -2.38, 19.34], [-2.92, -4.09, 29.04], [-2.91, -5.84, 26.69], [-2.91, -4.09, 24.28], [-2.9, -5.82, 21.84], [-2.83, -3.97, 19.33]], "relaxed_positions_A": [[-2.47, -3.5, 6.8], [-3.3, -4.66, 8.82], [-2.47, -3.5, 10.84], [-3.3, -4.66, 12.84], [-2.47, -3.5, 14.85], [-3.33, -4.68, 16.83], [-3.3, -1.17, 6.8], [-4.12, -2.33, 8.82], [-3.3, -1.17, 10.84], [-4.12, -2.33, 12.84], [-3.29, -1.17, 14.85], [-4.11, -2.34, 16.87], [0.0, -3.5, 6.8], [-0.82, -4.66, 8.82], [0.0, -3.5, 10.84], [-0.82, -4.66, 12.84], [-0.0, -3.5, 14.86], [-0.85, -4.64, 16.88], [-0.82, -1.17, 6.8], [-1.65, -2.33, 8.82], [-0.82, -1.17, 10.84], [-1.65, -2.33, 12.84], [-0.82, -1.16, 14.85], [-1.66, -2.31, 16.87], [-1.65, -5.83, 6.8], [-2.47, 0.0, 8.82], [-1.65, -5.83, 10.84], [-2.47, 0.0, 12.84], [-1.64, -5.82, 14.85], [-2.44, 0.02, 16.83], [-4.12, -5.83, 6.8], [0.0, 0.0, 8.82], [-4.12, -5.83, 10.84], [0.0, -0.0, 12.84], [-4.12, -5.83, 14.85], [0.02, -0.02, 16.87], [-0.45, -5.85, 29.06], [-0.44, -0.6, 26.71], [-0.44, -5.85, 24.3], [-0.44, -0.62, 21.77], [-0.42, -5.85, 19.2], [-2.92, -0.6, 29.06], [-2.91, -2.35, 26.71], [-2.91, -0.61, 24.3], [-2.91, -2.35, 21.81], [-2.94, -0.71, 19.19], [-0.45, -2.35, 29.06], [-0.44, -4.1, 26.71], [-0.44, -2.35, 24.3], [-0.43, -4.09, 21.77], [-0.42, -2.37, 19.2], [-2.92, -4.1, 29.06], [-2.91, -5.85, 26.71], [-2.91, -4.1, 24.3], [-2.91, -5.85, 21.74], [-2.85, -4.01, 19.2]], "largest_force_eV_per_A": 0.062}, "run_times": ["structure search with the learned potential PET-MAD and D3 (56 atoms): 66 s on 16 vCPUs (AMD EPYC).", "r²SCAN+rVV10 relaxation of a slab in our DFT code, 2 runs (36 to 56 atoms): 34 to 694 s each on 16 vCPUs (AMD EPYC).", "r²SCAN+rVV10 single point of a slab in our DFT code, 3 runs (20 to 56 atoms): 10 to 282 s each on 16 vCPUs (AMD EPYC).", "r²SCAN+rVV10 relaxation of a slab in our DFT code (20 atoms): 15 s on 16 vCPUs (AMD EPYC)."]}